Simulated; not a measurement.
{"formula": "C6H4CuN5", "space_group": "P-1", "property": "orbital make-up of the electronic states", "method": {"name": "r²SCAN+rVV10, with Löwdin's projections of the states", "program": "our DFT code", "known_error": "In our tests on 61 crystals, our DFT code and VASP agreed within 0.05 eV on a centre and 1 point on a share nine times in ten, but another choice of orbitals often changes a share by 10 to 60% of itself, and typically moves a centre by 0.1 eV, or by 0.3 for an early metal's d and 0.7 for a metal's p."}, "notes": ["Our DFT code projects the states on free atoms' orbitals, made orthogonal by Löwdin's method, and our own script averages over energy, so counts and shares are approximate.", "A shell's centre is the mean energy of the middle 80% of its filled states, over all its element's atoms, and its marks are the means around their 10% and 90% points. Its count includes its share of the bonds, so a formally empty shell has one too.", "What a shell has below the lowest energy that is counted, as in the 2s bands of N, O and F, is left out, so its count can be short.", "Energies are from the valence-band top, and states are counted down to −12 eV. A shell may have gaps between its marks, so its centre is a mean and needn't be a level. Weight in a distant band can pull a mark far out, and the centre too.", "The shares of the highest filled and the lowest empty state are means over any states that are degenerate with them. Those within 0.3 eV can differ, since a flatter band nearby can outweigh that state.", "The rest of the states lies in shells that aren't named, such as most elements' outer s, or in no orbital, as between the atoms. Most metals' empty p shells aren't projected on, so their neighbours' counts and shares take in part of that weight.", "The remaining notes are on the crystal's structure and ground state.", "The gap in r²SCAN+rVV10 is typically 20 to 30% too narrow, by our tests."], "structure": {"cell": {"a": 5.751, "b": 7.613, "c": 7.973, "alpha": 69.9, "beta": 76.37, "gamma": 84.86}, "sites": [["Cu", "2i", 0.2261, 0.3663, 0.1181], ["C", "2i", 0.0476, 0.0711, 0.6925], ["C", "2i", 0.1393, 0.6389, 0.5525], ["C", "2i", 0.1613, 0.9103, 0.806], ["C", "2i", 0.1756, 0.1623, 0.515], ["C", "2i", 0.1838, 0.8676, 0.2534], ["C", "2i", 0.2767, 0.7186, 0.3782], ["N", "2i", 0.0575, 0.7464, 0.9158], ["N", "2i", 0.0844, 0.302, 0.3933], ["N", "2i", 0.2382, 0.6358, 0.9742], ["N", "2i", 0.3962, 0.9031, 0.796], ["N", "2i", 0.4408, 0.7314, 0.9016], ["H", "2i", 0.2063, 0.5242, 0.6554], ["H", "2i", 0.2895, 0.9358, 0.1178], ["H", "2i", 0.3541, 0.1151, 0.4669], ["H", "2i", 0.4556, 0.6665, 0.3396]], "relaxed_in": "r²SCAN+rVV10", "starting_structure": "a measured one from the Crystallography Open Database"}, "values": {"filled_shells": {"Cu 3d": {"electrons_per_atom": 9.7, "centre_eV": -0.85, "lower_mark_eV": -3.3, "upper_mark_eV": -0.2}, "C 2p": {"electrons_per_atom": 2.4, "centre_eV": -6.09, "lower_mark_eV": -9.5, "upper_mark_eV": -2.7}, "N 2p": {"electrons_per_atom": 3.1, "centre_eV": -5.5, "lower_mark_eV": -9.7, "upper_mark_eV": -2.4}, "H 1s": {"electrons_per_atom": 0.6, "centre_eV": -7.09, "lower_mark_eV": -9.8, "upper_mark_eV": -4.6}}, "shares_within_0.3_eV_of_the_valence_band_top_percent": {"Cu 3d": 73, "N 2p": 15, "C 2p": 5, "the rest": 7}, "shares_within_0.3_eV_of_the_conduction_band_bottom_percent": {"C 2p": 66, "N 2p": 26, "Cu 3d": 2, "the rest": 5}, "shares_of_the_highest_filled_state_percent": {"Cu 3d": 69, "N 2p": 17, "C 2p": 8, "the rest": 6}, "shares_of_the_lowest_empty_state_percent": {"C 2p": 65, "N 2p": 27, "Cu 3d": 2, "the rest": 5}}, "ground_state": {"method": "r²SCAN+rVV10", "program": "our DFT code", "energy_above_hull_meV_per_atom": 272, "magnetic_order": "none"}, "notes_on_the_results": {"notes": ["The remaining notes are on the crystal's structure and ground state.", "Its volume ends 6% smaller than in the measured structure from which it began. The calculation leaves out thermal and zero-point expansion."]}, "run_times": {"this_property": ["Our DFT code, r²SCAN+rVV10 single point with density of states (32 atoms, 80 k-points, 640-point k-mesh for the density of states): 73 s on 16 vCPUs (AMD EPYC)."]}}